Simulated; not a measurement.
{"formula": "GdNi2Hg", "space_group": "Pmma", "property": "Mössbauer parameters", "of": {"nucleus": "155Gd"}, "method": {"name": "r²SCAN", "program": "dft", "known_error": "In our tests its isomer shifts missed 17 measured ones by 0.02 mm/s on average, of a range of 0.7."}, "notes": ["The parameters are for atoms at rest. Velocities are for the γ ray of 86.5 keV. The coupling is eQVzz, for the ground level's tabulated quadrupole moment Q of +1270 mb (Stone, IAEA, INDC(NDS)-0833, 2021).", "The isomer shift is against a source in SmPd₃, from the density at the nucleus by a straight line that is fitted to the measured shifts of 17 sites. Thirteen of those sites are in closely related silicides, and none is in an oxide. In our tests on three metals, Vzz was 0.4 to 1.6 times the measured one.", "Spin–orbit coupling is left out, which can move the gradients at and beside Gd and Hg. In our tests it moved some heavy elements' by next to nothing, and Bi's in Bi₂Se₃ by over half.", "The gradients are those of the magnetic state, whose order, uneven filling of the orbitals or slight distortion can give a site a gradient or an asymmetry that the structure's symmetry forbids.", "The remaining notes are on the crystal's structure and ground state.", "r²SCAN can choose the wrong magnetic order in a metal."], "caution": "The crystal's structure or ground state is in some doubt; see the notes after the results.", "structure": {"cell": {"a": 4.98, "b": 3.991, "c": 7.027}, "sites": [["Gd", "2e", 0.25, 0, 0.2792], ["Ni", "2b", 0, 0.5, 0], ["Ni", "2e", 0.25, 0, 0.9033], ["Hg", "2f", 0.25, 0.5, 0.6465]], "relaxed_in": "r²SCAN", "starting_structure": "a calculated one, made by putting other elements into a structure from the Materials Project or the Crystallography Open Database and relaxing it with the learned potential PET-OMat"}, "values": {"sites": {"Gd": {"isomer_shift_mm_per_s": 0.28, "quadrupole_coupling_mm_per_s": 2.12, "Vzz_1e21_V_per_m2": 4.81, "asymmetry": 0.29, "Vzz_axis": "along b"}}}, "ground_state": {"method": "r²SCAN", "program": "dft", "energy_above_hull_meV_per_atom": 0, "magnetic_order": "antiferromagnetic", "kind_of_order_is_decided_in_this_method": false}, "notes_on_the_results": {"notes": ["No hyperfine field is given, since in our tests at Eu and Gd its contact part was 3 to 8 times the whole measured field.", "The remaining notes are on the crystal's structure and ground state.", "The magnetic order is undecided, since the lowest states are too close to rank with confidence."]}, "run_times": {"this_property": ["r²SCAN single point with electric field gradients, 2 runs (16 atoms, spin-polarised): 56 s (704 k-points) and 59 s (330 k-points) on 16 vCPUs."]}}